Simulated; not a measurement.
{"formula": "RbYS4", "space_group": "P4/nbm", "property": "effective masses", "method": {"name": "r²SCAN without spin–orbit coupling or phonons, as the bare bands' conductivity masses, averaged over each edge's carriers at 300 K", "program": "The DFT code and BoltzTraP2 26.3.1", "known_error": "In our tests against HSE06 with spin–orbit coupling, r²SCAN's mean masses were 8% off for the electrons of 12 semiconductors and 13% off for the holes of nine, which were mostly too light."}, "notes": ["A carrier's mass is the harmonic mean over directions.", "The distance to the next band is the least at one k-point, among the states within 0.1 eV of the edge.", "Values are capped at 50 mₑ. A heavier mass is only rough, and the interpolation's noise can make it far too light.", "Coordinates of k are in the reciprocal axes of the conventional cell.", "The remaining notes are on the crystal's structure and ground state.", "The gap in r²SCAN is typically 20 to 30% too narrow, by our tests."], "values": {"electron_mass_mₑ": 0.64, "electron_masses_by_direction_mₑ": {"in the ab plane": 0.44, "along c": 4.5}, "electron_density_of_states_mass_mₑ": 2.6, "effective_density_of_conduction_states_at_300_K_per_cm3": 1.1e+20, "conduction_bottom_at": "near k = (0.29, 0.29, 0)", "distance_to_the_next_conduction_band_eV": 0.32, "hole_mass_mₑ": 0.51, "hole_masses_by_direction_mₑ": {"in the ab plane": 0.34, "along c": "over 50"}, "hole_density_of_states_mass_mₑ": 1.2, "effective_density_of_valence_states_at_300_K_per_cm3": 3.4e+19, "valence_top_at": "Γ", "distance_to_the_next_valence_band_eV": 0.74}, "structure": {"origin_choice": 2, "cell": {"a": 5.955, "c": 8.25}, "sites": [["Rb", "2a", 0.25, 0.25, 0], ["Y", "2b", 0.25, 0.25, 0.5], ["S", "8m", 0.125, 0.875, 0.3035]], "relaxed_in": "r²SCAN", "starting_structure": "a calculated one, made by putting other elements into a structure from the Materials Project or the Crystallography Open Database and relaxing it with the learned potential PET-OMat"}, "ground_state": {"method": "r²SCAN", "program": "dft", "energy_above_hull_meV_per_atom": 12, "magnetic_order": "none"}, "notes_on_the_results": {"notes": ["Holes, whose edge lies at Γ: 0.34 mₑ in the ab plane and 120 along c, with a harmonic mean of 0.51. Their density-of-states mass, with all bands and valleys, is 1.22 mₑ. At the edge's own wavevector, the next band lies 0.85 eV lower. Among the states within 0.1 eV of the edge, that vertical distance falls to about 0.74 eV."]}, "run_times": {"this_property": ["r²SCAN single point with band energies, 2 runs (12 atoms, 36 k-points): 4 s (bands at 1 k-point) and 8 s (bands at 30 k-points) on 4 vCPUs (AMD EPYC).", "r²SCAN single point with band energies, 5 runs (12 atoms, 36 k-points): from 5 s (bands at 249 k-points) to 24 s (bands at 320 k-points) on 16 vCPUs, summing to 59 s.", "BoltzTraP2, band interpolation and Boltzmann transport (12 atoms, 3 bands, 706 irreducible k-points): 19 s on 4 vCPUs (AMD EPYC).", "Together these used 18 vCPU-minutes."]}}